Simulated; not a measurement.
{"subject": "A step of wet etching: the Sn–O bond of Sn(OH)₃–OSn(OH)₃, attacked in water by H₃O⁺ (hydrolysis), with 2 further water molecules", "context": "The cluster is a free molecule that stands for one site of SnO₂, with no lattice to hold it. A metal starts with at most four neighbours here, fewer than it has in many solids, and so may react far more easily than its film. Its levels include its uptake of water, which is taken to be fast, so they aren't like for like with a nonmetal's. It can take up only the case's own few waters, which it shares with any second metal, so it may still have too few. The etchant is met in acid baths. Clusters and etchants are crossed systematically, so this needn't be a workable etch, and one step's rate isn't a film's etch rate.", "cluster_smiles": "[OH][Sn]([OH])([OH])[O:2][Sn:1]([OH])([OH])[OH]", "etchant_smiles": "[OH3+:3]", "numbered_atoms": "1 is the centre, 2 leaves it, and 3 or an atom like it attacks. Protons on N, O, S and halogens are free to move, so the names are of the starting forms.", "total_charge": 1, "method": {"search": "A learned potential (OrbMol-v2), with a correction for the solvent that we fitted to DFT, searched at random for the complexes, intermediates and saddles, with protons passing directly or by way of the other molecules. It kept only paths on which the named etchant breaks the named bond, though a water may bind the centre too, and which leave the cluster's other bonds whole. So an attack by another of the molecules, on another bond or on a capping group may be faster. It also left out structures with a further bridge to a metal, which can be much lower. Most of that search ran on a quicker network that we taught to copy the potential, which then refined the lowest. A second search tried more of the waters on each metal, and other ways of sharing them and their protons, at the minima and saddles of the likelier paths, and a third did so again at those that then seemed to decide the barrier. DFT converged those that seemed clearly lower, and ωB97M-V chose among them. B3LYP-D4 binds each of a metal's ligands about 10 kJ/mol more weakly than ωB97M-V. That, and its liking for H₃O⁺, were then allowed for in choosing those forms, the paths and the side wells. All structures are closed shells, so no path by way of radicals, or of the solid's own electrons and holes, was searched.", "structures_and_vibrations": "B3LYP-D4 in PySCF, in a C-PCM continuum of water with SMD's radii (but at least 2 Å for metals), then converged the lowest candidates, followed each saddle downhill to both its ends by relaxations in short steps, and gave the vibrations, by differences of its forces. Its basis is def2-SVP on H to F, and def2-TZVP on heavier atoms without the main groups' f functions, with diffuse functions on N, chalcogens and halogens. Every structure, vibration and energy here is from DFT or beyond. ", "energies": "Final energies are single points by PySCF, in the def2-TZVPD basis with density fitting, in SMD's continuum of water at 25 °C, with SMD18's radii for Br and I and at least 2 Å for each metal. Elements past Kr have def2's scalar-relativistic core potentials, and there is no other relativity, no spin–orbit coupling and no counterpoise correction. The second continuum is C-PCM, with 1.2 times the van der Waals radii (1.32 Å for H, and at least 2.4 Å for metals) and no surface tensions. The values in a vacuum are on the same structures. There most ions with two or more negative charges don't bind their last electrons, which only the basis holds in. CCSD(T) is a composite estimate of its basis limit in a vacuum, with ωB97M-V's solvation energy added: Hartree–Fock in quadruple zeta, MP2's correlation extrapolated from triple and quadruple zeta (both by PySCF), and Psi4's DLPNO-CCSD(T) less its local MP2 in triple zeta, with its normal cut-offs, but for a tight one on pairs and looser ones on triples. The bases are jun-cc-pV(n+d)Z for H, B to F and Al to Cl, cc-pwCVnZ for the d block, and aug-cc-pwCVnZ less its highest diffuse shell for the heavier p block, with core potentials from Cu on. The d block's outer cores and the heavier p block's d shells are correlated, and other cores are frozen. On 14 small reactions of ours, the local approximation was 0.014 eV (0.6% of their mean size) from canonical CCSD(T) on average, and at most 0.04 eV (3%), and bound every complex a little too weakly.", "charges_and_bond_orders": "Charges, Wiberg's bond orders (both in intrinsic atomic orbitals) and frontier levels are ωB97M-V's in SMD. Atoms are numbered by their lines in that point's own structure, and angles are in degrees.", "free_energies": "A free energy adds to each method's energy the zero-point and thermal terms of a rigid rotor and harmonic oscillator, with Grimme's free-rotor entropy for soft modes, at 1 mol/L. Each state is the lowest arrangement that was found for it, with no symmetry number or entropy of conformers, so values are for one bond. Changes of conformer and of hydrogen bonds, the moves of protons away from an intermediate's centre or within the reactants' and products' complexes, and a metal's uptake of water are all taken to be fast.", "barriers_and_rates": "The barrier is the largest rise in free energy along the path, from the separate reactants, their complex, or any intermediate that is reached before that rise's top. B3LYP-D4, with estimated thermal terms, judges which minima off the path are so reached. But where such a minimum seemed deep enough to raise the barrier, and its way in lay within about 30 kJ/mol of that top, ωB97M-V at 25 °C settles it for all methods. Every method's barrier is along the path that is lowest by ωB97M-V, which needn't be its own lowest. Rates are Eyring's, with no tunnelling or recrossing. The continuum is that of pure water at 25 °C at every temperature, which is a rough stand-in for a hot or concentrated bath, and its own entropy is counted in the energy. Bringing molecules together costs a gas's entropy here, so a barrier from the separate reactants probably grows too fast with temperature, by roughly 15 kJ/mol in 100 K, and these rates give no reliable activation energy."}, "known_errors": "These calculations missed their check against measurements, in every method. On 31 measured rates of molecules in water, ωB97M-V's barriers are 13 kJ/mol (17%) off on average, which is over a hundredfold in rate. It orders 49 of 53 clearly different pairs of molecules' rates rightly, but its differences are about as far off as the measured ones are large. Against 19 etch rates of Si, Ge and their compounds, each taken as one site's barrier, it's 27 kJ/mol (30%) off, and orders only 16 of 21 clear pairs rightly, so it doesn't predict selectivities. Its 22 activation energies are 30 kJ/mol (51%) too low on average. No molecule tested an oxidation, fluoride's attack on Si, or any bond of Si or Ge but Si–O, and nothing tested HfO₂, ZrO₂, a low-k film or any III–V compound but AlN. For metals, ωB97M-V's barriers are 15 kJ/mol (29%) too low on average for eight exchanges on dissolved Al and Ga. Against nine etch rates of metals' oxides they are 44 (54%) too low, and order only 8 of 14 clear pairs rightly. Water's own path also runs in such a bath, so a barrier above water's doesn't mean that this etchant slows the step. In our own tests, three new searches in place of the one, with an earlier and less thorough way of following them up, moved 102 barriers by 4 kJ/mol (6%) on average, 13 of them by over 10, and by at most 26. Converging and vibrating the structures again in a triple-zeta basis on every atom moved 21 smaller cases' barriers by 1.2 kJ/mol (1.4%) on average, and by at most 4. The forces leave out the grid's response. Adding it, on a finer grid, moved 34 structures' free energies by 0.3 kJ/mol on average (0.4% of a typical barrier), and by at most 3.", "separate_reactants": {"about": "The zero of every level is the cluster alone at 1 mol/L, and the etchant together with its waters at 1 mol/L, each in the continuum. Its metal has taken up no more water there, so the other levels include any that it then binds.", "cluster": {"centre": "Sn6", "centre's_charge": 2.04, "centre's_neighbours": [{"atoms": "Sn6–O5", "group": "O(Sn), which leaves", "length_ang": 1.967, "bond_order": 0.71, "charge": -1.03, "hydrogen_bonds_accepted": 0}, {"atoms": "Sn6–O7", "group": "OH", "length_ang": 1.975, "bond_order": 0.72, "charge": -0.91, "hydrogen_bonds_accepted": 0, "angle_from_the_leaving_atom": 105}, {"atoms": "Sn6–O8", "group": "OH", "length_ang": 1.995, "bond_order": 0.66, "charge": -0.9, "hydrogen_bonds_accepted": 1, "angle_from_the_leaving_atom": 103}, {"atoms": "Sn6–O9", "group": "OH", "length_ang": 1.979, "bond_order": 0.71, "charge": -0.91, "hydrogen_bonds_accepted": 0, "angle_from_the_leaving_atom": 114}], "highest_filled_eV": -11.376, "lowest_empty_eV": -0.592}, "etchant_with_its_waters": {"molecules": "H₃O⁺ + 2 H₂O", "highest_filled_eV": -12.399}}, "mechanism": "hydrolysis, in which the metal's uptake of water isn't counted as a step of its own", "lowest_path_found": [{"point": "the reactants' complex", "molecules": "Sn₂H₁₃O₁₀⁺", "free_energy_at_25_C_kJ_per_mol": {"ωB97M-V": -83.7, "PBE0-D3(BJ)": -67.5, "r²SCAN-D4": -87.4, "LC-ωPBE-D3(BJ)": -78.7, "ωB97M-V in C-PCM": -91.3}, "energy_without_thermal_terms_by_ωB97M-V_kJ_per_mol": -156.1, "centre": "Sn6", "centre's_charge": 2.01, "centre's_neighbours": [{"atoms": "Sn6–O5", "group": "OH(Sn), which leaves", "length_ang": 2.081, "bond_order": 0.47, "charge": -0.85, "hydrogen_bonds_accepted": 0}, {"atoms": "Sn6–O7", "group": "OH", "length_ang": 1.998, "bond_order": 0.66, "charge": -0.93, "hydrogen_bonds_accepted": 0, "angle_from_the_leaving_atom": 168}, {"atoms": "Sn6–O8", "group": "OH₂", "length_ang": 2.219, "bond_order": 0.32, "charge": -0.69, "hydrogen_bonds_accepted": 0, "angle_from_the_leaving_atom": 87}, {"atoms": "Sn6–O9", "group": "OH₂", "length_ang": 2.157, "bond_order": 0.38, "charge": -0.72, "hydrogen_bonds_accepted": 0, "angle_from_the_leaving_atom": 83}, {"atoms": "Sn6–O10", "group": "OH", "length_ang": 2.001, "bond_order": 0.65, "charge": -0.94, "hydrogen_bonds_accepted": 0, "angle_from_the_leaving_atom": 89}, {"atoms": "Sn6–O11", "group": "OH₂", "length_ang": 2.159, "bond_order": 0.38, "charge": -0.72, "hydrogen_bonds_accepted": 0, "angle_from_the_leaving_atom": 86}]}, {"point": "saddle 1", "what": "Between the two ends of its descents, Sn6–O5 breaks.", "unstable_mode_per_cm": "50i", "that_mode_mostly_changes": ["O5–Sn6"], "free_energy_at_25_C_kJ_per_mol": {"ωB97M-V": -39.5, "PBE0-D3(BJ)": -28.2, "r²SCAN-D4": -41.7, "LC-ωPBE-D3(BJ)": -33.7, "ωB97M-V in C-PCM": -43.1}, "energy_without_thermal_terms_by_ωB97M-V_kJ_per_mol": -110.8, "note": "By ωB97M-V, with the thermal terms, it lies under a neighbouring minimum, and so is no barrier from that side.", "centre": "Sn6", "centre's_charge": 2.04, "centre's_neighbours": [{"atoms": "Sn6–O5", "group": "OH(Sn), which leaves", "length_ang": 3.241, "bond_order": 0.04, "charge": -0.9, "hydrogen_bonds_accepted": 1}, {"atoms": "Sn6–O7", "group": "OH", "length_ang": 1.974, "bond_order": 0.73, "charge": -0.91, "hydrogen_bonds_accepted": 0, "angle_from_the_leaving_atom": 165}, {"atoms": "Sn6–O8", "group": "OH", "length_ang": 1.99, "bond_order": 0.65, "charge": -0.86, "hydrogen_bonds_accepted": 1, "angle_from_the_leaving_atom": 75}, {"atoms": "Sn6–O9", "group": "OH", "length_ang": 1.996, "bond_order": 0.63, "charge": -0.86, "hydrogen_bonds_accepted": 1, "angle_from_the_leaving_atom": 83}, {"atoms": "Sn6–O10", "group": "OH", "length_ang": 1.971, "bond_order": 0.73, "charge": -0.92, "hydrogen_bonds_accepted": 0, "angle_from_the_leaving_atom": 58}], "other_imaginary_modes_counted_as_real_per_cm": ["30i"]}, {"point": "the products' complex", "molecules": "SnH₆O₅ + SnH₇O₅⁺", "free_energy_at_25_C_kJ_per_mol": {"ωB97M-V": -34.9, "PBE0-D3(BJ)": -30.6, "r²SCAN-D4": -44.2, "LC-ωPBE-D3(BJ)": -33.7, "ωB97M-V in C-PCM": -28.9}, "energy_without_thermal_terms_by_ωB97M-V_kJ_per_mol": -110.4, "centre": "Sn6", "centre's_charge": 2.04, "centre's_neighbours": [{"atoms": "Sn6–O5", "group": "OH₂(Sn), which leaves", "length_ang": 3.875, "bond_order": 0, "charge": -0.72, "hydrogen_bonds_accepted": 0}, {"atoms": "Sn6–O7", "group": "OH", "length_ang": 2.008, "bond_order": 0.66, "charge": -0.94, "hydrogen_bonds_accepted": 0}, {"atoms": "Sn6–O8", "group": "OH₂", "length_ang": 2.099, "bond_order": 0.43, "charge": -0.73, "hydrogen_bonds_accepted": 0}, {"atoms": "Sn6–O9", "group": "OH₂", "length_ang": 2.155, "bond_order": 0.38, "charge": -0.72, "hydrogen_bonds_accepted": 0}, {"atoms": "Sn6–O10", "group": "OH", "length_ang": 1.978, "bond_order": 0.72, "charge": -0.91, "hydrogen_bonds_accepted": 0}, {"atoms": "Sn6–O11", "group": "OH", "length_ang": 2.004, "bond_order": 0.62, "charge": -0.86, "hydrogen_bonds_accepted": 1}]}], "barrier": {"at_25_C_kJ_per_mol": {"ωB97M-V": 48.8, "PBE0-D3(BJ)": 39.3, "r²SCAN-D4": 45.7, "LC-ωPBE-D3(BJ)": 45.1, "ωB97M-V in C-PCM": 62.5}, "range_over_the_methods_kJ_per_mol": 23.2, "that_range_as_percent_of_ωB97M-V's_barrier": 48, "by_ωB97M-V_it_runs": "from the reactants' complex to the products' complex", "its_parts_by_ωB97M-V_kJ_per_mol": {"energy_in_a_vacuum": 61.6, "the_continuum": -16.0, "zero_point_energy": 0.4, "thermal_enthalpy": -2.9, "minus_T_times_entropy": 5.7}, "the_same_rise_by_the_structures'_B3LYP-D4_kJ_per_mol": 37.4}, "rates": [{"celsius": 25, "barrier_by_ωB97M-V_kJ_per_mol": 48.8, "log10_of_the_rate_per_second_with_1_mol_per_L_of_etchant": {"ωB97M-V": 4.2, "PBE0-D3(BJ)": 5.9, "r²SCAN-D4": 4.8, "LC-ωPBE-D3(BJ)": 4.9, "ωB97M-V in C-PCM": 1.9}}, {"celsius": 80, "barrier_by_ωB97M-V_kJ_per_mol": 50.0, "log10_of_the_rate_per_second_with_1_mol_per_L_of_etchant": {"ωB97M-V": 5.5, "PBE0-D3(BJ)": 7.0, "r²SCAN-D4": 6.1, "LC-ωPBE-D3(BJ)": 6.0, "ωB97M-V in C-PCM": 3.5}}, {"celsius": 160, "barrier_by_ωB97M-V_kJ_per_mol": 51.8, "log10_of_the_rate_per_second_with_1_mol_per_L_of_etchant": {"ωB97M-V": 6.7, "PBE0-D3(BJ)": 8.1, "r²SCAN-D4": 7.4, "LC-ωPBE-D3(BJ)": 7.2, "ωB97M-V in C-PCM": 5.1}}], "net_reaction": {"about": "That bond's reaction with the neutral reagent, between separate molecules in the continuum with no explicit water, each at 1 mol/L but for water, which is pure. Against eight measured equilibria, ωB97M-V's net reactions are 28 kJ/mol (109%) too favourable for the four in which HF replaces a borate's OH, and 6 (47%) off on average for the rest.", "smiles": "O + [OH][Sn]([OH])([OH])[O][Sn]([OH])([OH])[OH] >> [OH][Sn]([OH])([OH])[OH] + [OH][Sn]([OH])([OH])[OH]", "free_energy_at_25_C_kJ_per_mol": {"ωB97M-V": -12.3, "PBE0-D3(BJ)": -11.3, "r²SCAN-D4": -11.2, "LC-ωPBE-D3(BJ)": -11.4, "CCSD(T)": -8.0, "ωB97M-V in C-PCM": -9.2}, "energy_without_thermal_terms_by_ωB97M-V_kJ_per_mol": 21.3}, "starts_in_the_search": 11467, "doubts": ["Some of these results are doubtful; see the notes after them."], "series": ["M(OH)₃–OM(OH)₃, in which what changes is the element M", "Sn(OH)₃ bound to a metal through O, in which what changes is the group that leaves", "Sn(OH)₃–OSn(OH)₃ with each etchant"], "structures_ang": {"the separate cluster": ["O -0.421 2.334 -2.634", "Sn 0.180 0.632 -1.827", "O -1.184 -0.805 -1.900", "O 1.748 0.266 -2.974", "O 0.705 0.895 0.064", "Sn 0.072 -0.106 1.635", "O -0.636 1.274 2.857", "O -1.339 -1.302 0.886", "O 1.493 -1.067 2.622", "H -1.204 2.687 -2.177", "H -1.347 -1.128 -0.982", "H 2.152 -0.593 -2.761", "H -0.697 0.946 3.771", "H -1.331 -2.187 1.290", "H 1.810 -1.846 2.132"], "the reactants' complex": ["O -0.369 3.120 1.340", "Sn -1.124 1.275 1.397", "O -2.689 1.554 2.645", "O -0.133 -0.131 2.461", "O 0.426 0.898 -0.078", "Sn 1.151 -0.801 -1.036", "O 1.428 -2.527 -2.003", "O 0.932 0.308 -2.946", "O -0.944 -1.209 -1.347", "O 3.002 -0.075 -0.811", "O 1.061 -1.751 0.900", "O -2.294 0.519 -0.062", "H -0.873 3.709 1.925", "H -2.416 2.012 3.457", "H -0.644 -0.450 3.223", "H 2.375 -2.733 -2.069", "H 1.051 1.273 -2.879", "H -1.589 -0.578 -0.850", "H 0.568 -1.189 1.609", "H 1.074 1.622 -0.101", "H 3.643 -0.567 -1.351", "H 0.680 -2.646 0.909", "H 0.092 0.170 -3.420", "H -3.193 0.320 0.245", "H -1.215 -2.124 -1.160"], "saddle 1": ["O 0.798 1.777 2.622", "Sn -0.707 0.889 1.216", "O 0.651 1.694 -0.289", "O -1.962 0.107 -0.386", "O 0.495 -0.719 1.101", "Sn 1.028 -1.786 -1.913", "O 1.505 -2.853 -3.504", "O -0.945 -1.907 -1.680", "O 1.088 0.165 -2.332", "O 2.184 -2.281 -0.395", "O -1.537 2.709 1.060", "O -1.830 0.092 2.688", "H 0.466 2.506 3.176", "H 0.829 1.115 -1.105", "H -2.260 0.761 -1.042", "H 2.384 -3.263 -3.417", "H -1.241 -2.766 -1.330", "H 0.397 2.575 -0.612", "H -2.572 0.672 2.924", "H 0.095 -1.443 1.610", "H 1.838 -1.744 0.356", "H -2.245 2.818 1.716", "H -1.587 -0.685 -0.896", "H 1.226 1.146 3.228", "H 1.903 0.424 -2.796"], "the products' complex": ["O -0.216 1.436 1.744", "Sn 1.212 1.971 0.429", "O 3.075 2.532 0.835", "O 0.762 1.269 -1.417", "O 1.881 -0.093 0.838", "Sn -1.357 -1.930 -0.238", "O -0.822 -3.564 -1.276", "O -0.825 -0.615 -1.785", "O -1.981 -0.138 0.782", "O -3.280 -2.384 -0.137", "O 0.060 -1.919 1.179", "O 0.504 3.841 0.187", "H -0.683 2.218 2.084", "H 3.637 1.779 1.082", "H 0.498 1.994 -2.009", "H 0.142 -3.628 -1.372", "H -0.526 -1.069 -2.594", "H -2.648 0.404 0.327", "H 0.523 -2.774 1.219", "H 2.526 -0.451 0.204", "H -3.450 -3.227 -0.589", "H 1.168 -0.804 0.966", "H -0.153 0.187 -1.597", "H 1.218 4.465 -0.020", "H -1.265 0.498 1.159"]}, "notes_on_the_results": {"doubts": ["The highest point of the climb is the products' complex, and no saddle, so the barrier is only a rough one."]}, "run_times": ["search by a learned potential (OrbMol-v2) plus a model of solvation (25 atoms): 623 s on 32 vCPUs (AMD EPYC).", "convergence of saddles, with the descents to their ends, by B3LYP-D4 in C-PCM water, in PySCF, 2 runs (25 atoms): 674 to 704 s each on 8 vCPUs (AMD EPYC, Intel Xeon).", "relaxation of the lowest candidates by B3LYP-D4 in C-PCM water, in PySCF, 3 runs (15 to 25 atoms): 288 to 683 s each on 8 vCPUs (AMD EPYC, Intel Xeon).", "search by a learned potential (OrbMol-v2) plus a model of solvation, 5 runs (10 to 25 atoms): 83 to 783 s each on 16 vCPUs (AMD EPYC, Intel Xeon).", "vibrations by B3LYP-D4 in C-PCM water, in PySCF, 5 runs (15 to 25 atoms): 254 to 1,267 s each on 16 vCPUs (AMD EPYC).", "def2-TZVPD single points in PySCF, in four functionals in SMD water, and in ωB97M-V also in C-PCM and a vacuum, 4 runs (25 atoms): 638 to 669 s each on 8 vCPUs (AMD EPYC).", "relaxation of the lowest candidates by B3LYP-D4 in C-PCM water, in PySCF, 3 runs (3 to 10 atoms): 17 to 128 s each on 4 vCPUs (AMD EPYC, Intel Xeon).", "vibrations by B3LYP-D4 in C-PCM water, in PySCF, 3 runs (3 to 10 atoms): 7 to 149 s each on 4 vCPUs (AMD EPYC, Intel Xeon).", "search by a learned potential (OrbMol-v2) plus a model of solvation, 2 runs (3 to 9 atoms): 10 to 143 s each on 4 vCPUs (AMD EPYC).", "def2-TZVPD single points in PySCF, in four functionals in SMD water, and in ωB97M-V also in C-PCM and a vacuum, 4 runs (3 to 15 atoms): 18 to 378 s each on 4 vCPUs (AMD EPYC, Intel Xeon)."]}